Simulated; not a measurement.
{"formula": "C4H4B2N20", "space_group": "P-1", "property": "Bader charges", "method": {"name": "r²SCAN+rVV10, with Bader's analysis of the density", "program": "our DFT code", "known_error": "In our tests on over 100 crystals, our DFT code's and VASP's mean charges of an element differed by 0.01 e in the median, and by about 0.3 e at most, in perchlorates, where our DFT code's match a calculation with all the electrons."}, "notes": ["Sites are numbered by element in the order of the structure's list, and are given only where an element's atoms differ by 0.05 e or more.", "A Bader charge is not an oxidation state: in a salt it's usually smaller, and in an alloy it also counts how the atoms share the space.", "Our own script averages the atoms' charges, and gives any maximum of the density on a bond between two like atoms of a non-metal or metalloid to those atoms.", "The remaining notes are on the crystal's structure and ground state.", "In a crystal of molecules, the gap in r²SCAN+rVV10 was typically 35 to 45% narrower than by G₀W₀ in our tests."], "structure": {"cell": {"a": 6.69, "b": 7.056, "c": 8.08, "alpha": 65.34, "beta": 84.32, "gamma": 85.09}, "sites": [["C", "2i", 0.008, 0.4553, 0.1778], ["C", "2i", 0.1463, 0.417, 0.9193], ["H", "2i", 0.0165, 0.419, 0.3208], ["H", "2i", 0.2643, 0.3485, 0.8574], ["B", "2i", 0.3274, 0.2187, 0.2202], ["N", "2i", 0.1249, 0.7374, 0.3666], ["N", "2i", 0.1522, 0.3739, 0.0965], ["N", "2i", 0.1712, 0.8898, 0.3641], ["N", "2i", 0.1911, 0.8963, 0.9055], ["N", "2i", 0.2171, 0.045, 0.3774], ["N", "2i", 0.3611, 0.8711, 0.9027], ["N", "2i", 0.3871, 0.2986, 0.5986], ["N", "2i", 0.4058, 0.3166, 0.4518], ["N", "2i", 0.4368, 0.3453, 0.2926], ["N", "2i", 0.4582, 0.1509, 0.0902]], "relaxed_in": "r²SCAN+rVV10", "starting_structure": "a measured one from the Crystallography Open Database"}, "values": {"mean_charges_e": {"C": 0.57, "H": 0.19, "B": 2.31, "N": -0.38}, "charges_of_unlike_sites_e": {"N1": 0.04, "N2": -1.47, "N3": -0.17, "N4": 0.05, "N5": -0.65, "N6": -0.17, "N7": 0.05, "N8": -0.18, "N9": -0.66, "N10": -0.67}, "mean_basin_volumes_Å3": {"C": 9.4, "H": 4.7, "B": 1.5, "N": 14.2}}, "ground_state": {"method": "r²SCAN+rVV10", "program": "our DFT code", "energy_above_hull_meV_per_atom": 525, "magnetic_order": "none"}, "notes_on_the_results": {"notes": ["The remaining notes are on the crystal's structure and ground state.", "Its volume ends 5% smaller than in the measured structure from which it began. The calculation leaves out thermal and zero-point expansion."]}, "run_times": {"this_property": ["Our DFT code, r²SCAN+rVV10 single point with Bader charges (30 atoms, 120 k-points): 31 s on 16 vCPUs (AMD EPYC)."]}}